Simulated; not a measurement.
{"formula": "Sr3SnO", "space_group": "Pm-3m", "property": "point defect", "of": {"defect": "Nd on Sr's site"}, "method": {"name": "r²SCAN+rVV10 supercell at one k-point, searched from several starting structures in PBEsol, corrected for its size, and set against HSE06's band edges, with the 4f electrons of Nd held in the core, as many as Nd³⁺ has", "program": "VASP 6.6.1, with our DFT code for the band edges and the permittivity, and pydefect 0.10.1 for the correction", "known_error": "This sort of defect wasn't checked systematically, but donors' levels deeper than 0.1 eV were 0.4 eV from measured ones on average, and anion vacancies' 0.6 eV; any level at which the 4f shell of Nd gains or loses an electron is missing, and so is any charge that needs one; formation energies were 0.5 eV off for Schottky and Frenkel pairs, nearly all in halides, and a like calculation of neutral oxygen vacancies was 0.8 eV off; those tests had no host whose gap r²SCAN closes."}, "notes": ["O₂ is taken as no richer than at 1000 K and 1 bar, and all else is at 0 K.", "The values leave out spin–orbit coupling."], "caution": "Some of these results are doubtful; see the notes after them.", "values": {"host_band_gap_eV": 0.16, "stable_charges": [1, 0], "transition_levels": [{"charges": "+1/0", "above_valence_band_eV": 0.16, "below_conduction_band_eV": 0.0, "kind": "shallow donor"}], "formation_energy_with_fermi_level_at_valence_band_top_eV": {"+1": 0.05, "0": 0.21}, "formation_energy_with_fermi_level_in_mid_gap_eV": 0.13, "growth_for_these_energies": {"favours_the_defect": "most", "chemical_potentials_from_elements_at_0_K_eV": {"Nd": 0.0, "Sr": -0.11}, "in_equilibrium_with": ["elemental Nd", "solid Nd₂O₃ from the Materials Project", "solid Nd₅Sn₃O (structure by analogy)"]}}, "structure": {"cell": {"a": 5.121}, "sites": [["Sr", "3c", 0, 0.5, 0.5], ["Sn", "1a", 0, 0, 0], ["O", "1b", 0.5, 0.5, 0.5]], "relaxed_in": "r²SCAN+rVV10", "starting_structure": "a calculated one from the Materials Project"}, "ground_state": {"method": "r²SCAN+rVV10", "program": "our DFT code", "energy_above_hull_meV_per_atom": 0, "magnetic_order": "none"}, "notes_on_the_results": {"notes": ["Charges from +1 to −1 were calculated, in a supercell of 50 atoms whose images lie 11.5 Å apart. There, at one mean-value k-point, away from Γ, VASP relaxed seven defect structures with PBEsol, and then, with r²SCAN+rVV10, the best at each charge that the defect held. A relaxation stops, often at its first step in the second functional, once it is predicted to gain under 4 meV more in the first or 8 meV in the second, and that gain is counted. One that runs out of steps may have up to 50 meV left. The size correction (after Kumagai and Oba) uses a static permittivity of 47, from our DFT code's perturbation theory with r²SCAN. That functional gives this crystal next to no gap, so the permittivity is a rough one, from a coarse k-mesh that avoids the points of high symmetry.", "Aligned by the mean electrostatic potential, HSE06's valence-band top lies 0.12 eV below r²SCAN+rVV10's, and its conduction-band bottom 0.04 eV above r²SCAN+rVV10's, whose gap is 0.00 eV with the supercell's settings. Since its bands meet or nearly do, r²SCAN+rVV10's edges needn't be the same states as HSE06's, so whatever rests on them is rough. Unless it is said below, a deep level stays put while those edges move, so its depth changes by that edge's shift.", "The level (+1/0) is shallow: no deeper state of its electron was found by a search that began in PBEsol, and a hydrogen-like model with a calculated band mass of 0.13 free-electron masses binds it by under 0.01 eV.", "At a charge of +1, it has 2 O at 2.42 Å and 4 Sn at 3.56 Å, where Sr had 2 O at 2.56 Å and 4 Sn at 3.62 Å.", "The 4f electrons of Nd are held in the core, so any band edge, level or trapping that they would bring is left out. At a charge of −1 the extra electrons spread widely from each of the search's usual starting structures that settled in PBEsol, whose conduction band lies too low. So three distorted starting structures were relaxed again at a k-point where that band lies 0.44 eV higher. None gave a settled structure with those electrons localised in the gap. A DX centre isn't ruled out.", "With so narrow a gap in r²SCAN the bands are far from parabolic, so the band mass is rough, and so is a shallow level's depth. Only the nearest neighbours are listed, so longer bonds may be left out.", "The remaining notes are on the crystal's structure and ground state.", "The ground state's bands, in r²SCAN+rVV10, touch or overlap only slightly, and that functional can close a real gap."]}, "run_times": {"this_property": ["Our DFT code, r²SCAN single point, 2 runs (5 atoms): 6 s (5×5×5 k-mesh) and 9 s (686 k-points) on 4 vCPUs (AMD EPYC).", "Our DFT code, r²SCAN single point with band energies, 4 runs (5 atoms): from 5 s (128 k-points, bands at 4 k-points) to 22 s (500 k-points, bands at 204 k-points) on 4 vCPUs (AMD EPYC), summing to 47 s.", "Our DFT code, HSE06 single point (5 atoms, 108 k-points): 8 s on 16 vCPUs (AMD EPYC).", "Our DFT code, HSE06 single point with band energies, 3 runs (5 atoms, 108 k-points, bands at 2 k-points): 16 to 23 s each on 16 vCPUs (AMD EPYC), summing to 59 s.", "Our DFT code, r²SCAN DFPT permittivity and Born charges with their ground state (5 atoms, 54 k-points): 31 s on 4 vCPUs (AMD EPYC).", "Our DFT code, r²SCAN DFPT Γ-point phonons with their ground state (5 atoms, 54 k-points): 1.8 min on 4 vCPUs (AMD EPYC).", "pydefect, finite-size charge corrections, 7 runs: 2 to 3 s each on 4 vCPUs (Intel Xeon), summing to 15 s.", "Its runs, timed or not, include those on the perfect crystal, and any on an element, but not those behind its hull of competing phases."]}}